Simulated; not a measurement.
{"formula": "Ca2(SO4)2·H2O", "space_group": "C2", "property": "band gap", "method": {"name": "HSE06, without phonons or spin–orbit coupling, but for the values that name the coupling", "program": "dft"}, "caution": "The crystal's structure or ground state is in some doubt; see the notes after the results.", "values": {"band_gap_eV": 7.87, "gap_type": "direct", "valence_top_at": "Γ", "conduction_bottom_at": "Γ", "least_direct_gap_eV": 7.87, "band_gap_with_spin_orbit_eV": 7.87}, "structure": {"cell": {"a": 17.414, "b": 6.92, "c": 12.015, "beta": 133.45}, "sites": [["Ca", "2a", 0, 0, 0], ["Ca", "2b", 0, 0.5064, 0.5], ["Ca", "4c", 0.1623, 0.1624, 0.4455], ["Ca", "4c", 0.1644, 0.7091, 0.9285], ["H", "4c", 0.0285, 0.4258, 0.085], ["H", "4c", 0.1753, 0.0158, 0.7008], ["H", "4c", 0.2363, 0.8765, 0.6838], ["S", "4c", 0.0795, 0.6703, 0.3047], ["S", "4c", 0.0862, 0.1908, 0.8098], ["S", "4c", 0.2472, 0.5054, 0.7465], ["O", "2a", 0, 0.3419, 0], ["O", "4c", 0.0128, 0.1099, 0.8198], ["O", "4c", 0.0089, 0.7161, 0.139], ["O", "4c", 0.0113, 0.6754, 0.3375], ["O", "4c", 0.0219, 0.2452, 0.6484], ["O", "4c", 0.128, 0.4794, 0.3361], ["O", "4c", 0.1475, 0.3554, 0.9151], ["O", "4c", 0.1924, -0.009, 0.6408], ["O", "4c", 0.1658, 0.0406, 0.8569], ["O", "4c", 0.1653, 0.8145, 0.4003], ["O", "4c", 0.1704, 0.3894, 0.6066], ["O", "4c", 0.1876, 0.1273, 0.2629], ["O", "4c", 0.179, 0.8811, 0.116], ["O", "4c", 0.1835, 0.6282, 0.7586]], "relaxed_in": "r²SCAN", "starting_structure": "a measured one from the Crystallography Open Database"}, "ground_state": {"method": "r²SCAN", "program": "dft", "energy_above_hull_meV_per_atom": 9, "band_gap_eV": 6.67, "magnetic_order": "none"}, "notes_on_the_results": {"notes": ["Spin–orbit coupling doesn't change the gap in r²SCAN on this structure, and so is taken not to change HSE06's.", "The remaining notes are on the crystal's structure and ground state.", "The crystal's relaxation moved far from the starting structure."], "on_the_method": {"known_error": "In our tests on 19 crystals other than halides to which it gave over 6 eV, HSE06 missed the measured gap, mostly an edge of absorption, by 0.65 eV on average, and was usually too narrow."}}, "run_times": {"this_property": ["HSE06 single point with band energies (45 atoms, 16 k-points, bands at 4 k-points): 52 s on 16 vCPUs (AMD EPYC).", "r²SCAN+SOC single point with band energies (45 atoms, 24 k-points, with a search for the band edges over many further k-points): 3.5 min on 16 vCPUs (AMD EPYC).", "Together these used 70 vCPU-minutes.", "Of these, the runs added for a study of the band edges with spin–orbit coupling (methods run: r²SCAN+SOC) used 56 vCPU-minutes.", "A calculation may also rest on runs that weren't added for it."]}}